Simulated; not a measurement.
{"formula": "C9H10Br3NO", "space_group": "P-1", "property": "refractive index and optical absorption", "method": {"name": "r²SCAN+rVV10 by independent particles, moved to HSE06's gap, without excitons, local fields, phonons or spin–orbit coupling", "program": "dft", "known_error": "In our tests on three crystals of molecules or rare-gas atoms the refractive index was 6 to 9% too high, partly because their relaxed cells are denser than the measured ones."}, "notes": ["Local fields, which are strong in a molecule or a molecular ion, would lower the index most along its bonds, and can halve the birefringence, though they hardly changed a carbonate's.", "The onsets rest on HSE06's gap, which is too narrow in such crystals, and leave out excitons, which lower a real edge and so take back much of that error, or reverse it. In our two tests, that gap lay 0.3 and 0.4 eV above the measured edge of absorption.", "Coordinates of k are in the reciprocal axes of the conventional cell.", "The remaining notes are on the crystal's structure and ground state.", "In a crystal of molecules, the gap in r²SCAN+rVV10 was typically 35 to 45% narrower than by G₀W₀ in our tests."], "structure": {"cell": {"a": 7.015, "b": 7.867, "c": 10.521, "alpha": 77.56, "beta": 79.49, "gamma": 66.96}, "sites": [["C", "2i", 0.0177, 0.4159, 0.2037], ["C", "2i", 0.0553, 0.1288, 0.7544], ["C", "2i", 0.1416, 0.5422, 0.677], ["C", "2i", 0.1491, 0.8303, 0.1552], ["C", "2i", 0.1599, 0.2488, 0.7899], ["C", "2i", 0.2079, 0.6299, 0.1342], ["C", "2i", 0.2432, 0.3601, 0.6772], ["C", "2i", 0.2547, 0.3197, 0.2306], ["C", "2i", 0.318, 0.478, 0.2419], ["H", "2i", -0.0008, 0.6524, 0.9618], ["H", "2i", 0.0251, 0.1711, 0.652], ["H", "2i", 0.1265, 0.924, 0.0614], ["H", "2i", 0.1526, -0.0195, 0.768], ["H", "2i", 0.2707, 0.8482, 0.1967], ["H", "2i", 0.254, 0.5199, 0.3384], ["H", "2i", 0.2827, 0.1618, 0.8527], ["H", "2i", 0.2985, 0.605, 0.0395], ["H", "2i", 0.3739, 0.2977, 0.608], ["H", "2i", 0.4864, 0.4404, 0.2311], ["O", "2i", 0.0443, 0.6796, 0.8666], ["N", "2i", 0.0057, 0.607, 0.1364], ["Br", "2i", 0.2194, 0.7288, 0.5612], ["Br", "2i", 0.3177, 0.1218, 0.3824], ["Br", "2i", 0.4177, 0.2051, 0.0762]], "relaxed_in": "r²SCAN+rVV10", "starting_structure": "a measured one from the Crystallography Open Database"}, "values": {"refractive_index_at_long_wavelengths": 1.78, "electronic_permittivity": 3.16, "refractive_index_at_589_nm": 1.81, "refractive_index_at_589_nm_by_polarisation": {"at 21° from a": 1.7, "at 42° from c": 1.82, "at 38° from b": 1.9}, "birefringence_at_long_wavelengths": 0.182, "birefringence_at_589_nm": 0.199, "abbe_number": 39, "onset_of_direct_absorption_at_1_per_μm_eV": 4.65, "onset_above_band_gap_eV": 0.07, "onset_of_direct_absorption_at_10_per_μm_eV": 5.58, "direct_absorption_at_589_nm_per_μm": 0, "efficiency_of_an_ideal_solar_cell_0.5_μm_thick_by_direct_absorption_percent": 0.0}, "ground_state": {"method": "r²SCAN+rVV10", "program": "dft", "energy_above_hull_meV_per_atom": 275, "magnetic_order": "none"}, "notes_on_the_results": {"notes": ["Every transition is moved up by 1.06 eV, which makes the least direct gap 4.65 eV, as in HSE06. The band gap in HSE06 is 4.58 eV, and without phonons nothing is absorbed between the two.", "The transition across r²SCAN+rVV10's least direct gap, at the zone-boundary point k = (0.5, 0.5, 0), is weak: its Kane energy 2|p|²/m is 0.21 eV, as a mean over polarisations. The first transition at that point whose mean Kane energy is 1 eV or more lies 1.04 eV higher.", "Some polarisation reaches 1 per μm at 4.65 eV, and at 5.09 eV all of them do, a spread of 0.44 eV. The first polarisation lies at 52° from b and the last at 26° from a, 73° apart."]}, "run_times": {"this_property": ["HSE06 single point with band energies (48 atoms, 12 k-points, bands at 6 k-points): 16 s on 16 vCPUs (AMD EPYC).", "r²SCAN+rVV10 single point with independent-particle optics (48 atoms, 40 k-points, 200 bands, k·p interpolation between the k-points): 95 s on 16 vCPUs (Intel Xeon).", "r²SCAN+rVV10 single point with independent-particle optics (48 atoms, 40 k-points, 1 k-point for the optics, 75 empty bands): 28 s on 16 vCPUs (AMD EPYC).", "Together these used 37 vCPU-minutes."]}}